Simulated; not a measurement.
{"formula": "AuSnIrS3", "space_group": "Cmcm", "property": "surface energy and work function", "of": {"face": "(0 1 1)", "termination": "S, with S at 0.59 Å and SnS at 0.98 Å beneath it as cut"}, "method": {"name": "r²SCAN on a slab", "program": "dft", "known_error": "In our r²SCAN tests, work functions were 0.2 eV too low on average and up to 0.7 (37 faces of 16 crystals), and five elements' mean surface energies within 21% of measurement; compounds' are untested."}, "notes": ["The surface stress is rough: in our test on one face of a metal, it went from 0.8 to 1.9 N/m with the mesh and the thickness.", "The cut breaks 3.1 Au–S (2.48 Å), 3.1 Ir–S (2.35 Å) and 3.1 Sn–S (2.70 Å) bonds per nm², for the two new faces together.", "The slab is bare and stoichiometric. A learned potential (PET-OMat) chose its cut and starting positions, from which r²SCAN relaxed it. A reconstruction may have been missed, and no other thickness was tried.", "The values leave out spin–orbit coupling."], "structure": {"cell": {"a": 3.599, "b": 15.269, "c": 8.995}, "sites": [["Au", "4c", 0, 0.302, 0.25], ["Sn", "4c", 0, 0.6681, 0.25], ["Ir", "4a", 0, 0, 0], ["S", "4c", 0, 0.045, 0.25], ["S", "8f", 0, 0.3985, 0.0276]], "relaxed_in": "r²SCAN", "starting_structure": "a calculated one from the Open Quantum Materials Database", "slab": {"atoms": 36, "thickness_A": 11.6, "surface_cell": {"a": 3.6, "b": 17.72, "gamma": 90.0}}}, "values": {"surface_energy_J_per_m2": 0.43, "work_function_eV": 5.34, "tensile_surface_stress_averaged_over_directions_N_per_m": 0.4, "outer_atoms_move_out_from_slab_middle_A": {"S": -0.05}}, "ground_state": {"method": "r²SCAN", "program": "dft", "energy_above_hull_meV_per_atom": 84, "magnetic_order": "none"}, "run_times": {"this_property": ["The learned potential PET-OMat, first guess at the structure, which DFT may not use (12 atoms): 12 s on 4 vCPUs (Intel Xeon).", "The learned potential PET-OMat, screening and relaxations of candidate slabs, 3 runs (at most 112 atoms): from 51 s (1 face) to 5.1 min (14 faces) on 16 vCPUs, summing to 7.5 min.", "r²SCAN relaxation in a fixed cell, 4 runs (cell with vacuum): from 27 s (24 atoms, 55 k-points, 6 steps) to 1.7 min (48 atoms, 33 k-points, 9 steps) on 16 vCPUs, summing to 4.2 min.", "r²SCAN single point, 8 runs: from 30 s (12 atoms, 1,008 k-points) to 2.0 min (36 atoms, 64 k-points, cell with vacuum) on 16 vCPUs, summing to 8.8 min.", "Together these used 5.5 vCPU-hours.", "These runs were for 4 cuts of its faces together."]}}